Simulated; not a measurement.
{"formula": "KC3O3", "space_group": "Fddd", "property": "band gap under pressure", "method": {"name": "r²SCAN, from cells of slightly less and more volume with the shape and atoms relaxed, at 0 K", "program": "dft", "known_error": "In our tests of r²SCAN on nine mostly stiff crystals without moments, the gap's dE/d ln V was on average 1.0 eV from the measured one and its dE/dP 7 meV per GPa, though a soft crystal's error per GPa can be many times that."}, "notes": ["The remaining notes are on the crystal's structure and ground state.", "The gap in r²SCAN is typically 20 to 30% too narrow, by our tests."], "caution": "Some of these results are doubtful; see the notes after them.", "values": {"gap_slope_with_pressure_meV_per_GPa": -68.5, "gap_slope_with_log_volume_eV": 1.28, "least_direct_gap_slope_with_log_volume_eV": 0.9, "hydrostatic_bulk_modulus_GPa": 18.7}, "structure": {"origin_choice": 2, "cell": {"a": 8.412, "b": 12.119, "c": 15.658}, "sites": [["K", "16f", 0.125, 0.2728, 0.125], ["C", "16g", 0.125, 0.125, 0.5305], ["C", "32h", 0.0267, 0.3699, 0.922], ["O", "16g", 0.125, 0.125, 0.4513], ["O", "32h", 0.0953, 0.3613, 0.2891]], "relaxed_in": "r²SCAN", "starting_structure": "a measured one from the Crystallography Open Database"}, "ground_state": {"method": "r²SCAN", "program": "dft", "energy_above_hull_meV_per_atom": 264, "band_gap_eV": 1.35, "magnetic_order": "none"}, "notes_on_the_results": {"notes": ["With 2% less and more volume (steps of 0.02 in ln V), and the shape and atoms relaxed, the pressure changes by +0.40 and −0.35 GPa, which is a bulk modulus of 18.7 GPa. Each 1% of volume changes a by 0.11%, b by 0.76% and c by 0.14%.", "The r²SCAN gap changes by −26 meV when squeezed and by +25 meV when stretched, so dE/d ln V is 1.28 eV and dE/dP is −68.5 meV per GPa.", "The least direct gap changes by −18 meV when squeezed and by +18 meV when stretched, so its dE/d ln V is 0.90 eV and its dE/dP is −48.2 meV per GPa.", "A slope of under 1 eV in the volume is within the method's error, so even its sign is unsure."]}, "run_times": {"this_property": ["r²SCAN relaxation in a fixed cell, 8 runs (28 atoms, 5×5×5 k-mesh): from 12 s (2 steps) to 22 s (5 steps) on 16 vCPUs (AMD EPYC), summing to 2.0 min.", "r²SCAN single point with band energies, 3 runs (28 atoms): from 8 s (3×3×3 k-mesh, bands at 29 k-points) to 11 s (3×3×3 k-mesh, bands at 39 k-points) on 16 vCPUs (AMD EPYC), summing to 28 s.", "Together these used 40 vCPU-minutes."]}}